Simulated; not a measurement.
{"formula": "NaCa2CrCl8", "space_group": "P2/m", "property": "relaxed structure and formation energy", "method": {"name": "r²SCAN+U+rVV10 (U = 1 eV on Cr)", "program": "dft", "known_error": "On oxides and halides with a U in our tests, it missed measured formation enthalpies by 0.03 eV per atom and volumes by 2% on average. Its competing phases and elements may have used any of our builds. Put on one zero, their energies agreed within 0.13 meV per atom in nine of ten, but about one magnetic run in fifty ended in another state."}, "notes": ["A learned potential took the relaxation's first steps, and DFT finished it. No distortion of lower symmetry was looked for, except any that an order of spins or orbitals brings, so the crystal may be unstable against one.", "The hull is built from a list of measured and predicted phases of these elements, in the same method. Most of those were relaxed by a learned potential and then loosely by DFT, which in a few left the potential's cell as it was.", "The energies of the metals with a U, and of O₂, F₂ and Cl₂, each have a shift that is fitted to measured formation enthalpies.", "A label such as Cl1 counts that element's sites, in the structure's order.", "The formation energy is relative to bcc Na, fcc Ca, Cr's fitted energy and Cl₂'s fitted energy.", "Our list of phases has no other structure of this formula, so none was compared.", "Its gap is called direct or indirect in the zone of the magnetic cell, which is twice as large as the crystal's primitive cell and folds its bands.", "In our tests on five chlorides and bromides, the gap in r²SCAN with a U was up to 1.5 eV too narrow.", "r²SCAN+U+rVV10 can choose the wrong magnetic order, or give one to a crystal that really has none."], "structure": {"cell": {"a": 5.935, "b": 8.054, "c": 6.205, "beta": 90.23}, "sites": [["Na", "1a", 0, 0, 0], ["Ca", "2l", 0.5, 0.2514, 0.5], ["Cr", "1b", 0, 0.5, 0], ["Cl", "2m", 0.2629, 0, 0.3406], ["Cl", "2n", 0.2335, 0.5, 0.3176], ["Cl", "4o", 0.2249, 0.2881, 0.8516]], "relaxed_in": "r²SCAN+U+rVV10 (U = 1 eV on Cr)", "before_relaxation": {"source": "a calculated one from the Alexandria database", "space_group": "P2/m", "cell": {"a": 6.067, "b": 8.221, "c": 6.272, "beta": 90.22}, "sites": [["Na", "1a", 0, 0, 0], ["Ca", "2l", 0.5, 0.2517, 0.5], ["Cr", "1b", 0, 0.5, 0], ["Cl", "2m", 0.2763, 0, 0.3343], ["Cl", "2n", 0.2434, 0.5, 0.3064], ["Cl", "4o", 0.2134, 0.2917, 0.8429]]}}, "values": {"formation_energy_eV_per_atom": -2.138, "energy_above_hull_meV_per_atom": 54, "band_gap_eV": 2.61, "gap_is_direct": false, "least_direct_gap_eV": 2.63, "density_g_per_cm3": 2.46, "volume_Å3_per_atom": 24.71, "magnetic_order": "antiferromagnetic", "kind_of_order_is_decided_in_this_method": true, "net_moment_μB_per_formula_unit": 0.0, "dimensions_of_bonding": 3, "is_polar": false, "nearest_neighbours_Å": {"Cr–Cl": 2.36, "Na–Cl": 2.62, "Ca–Cl": 2.65}, "neighbours": {"Na": "6 Cl (2 at 2.62 and 4 at 2.83 Å) [NaCl₆ octahedron, angles 70 to 110°]", "Ca": "6 Cl (2 at 2.65, 2 at 2.75 and 2 at 2.79 Å) [CaCl₆ octahedron, angles 81 to 96°]", "Cr": "6 Cl (4 at 2.36 and 2 at 2.40 Å) [CrCl₆ octahedron]", "Cl1": "1 Na at 2.62 Å and 2 Ca at 2.65 Å", "Cl2": "1 Cr at 2.40 Å and 2 Ca at 2.79 Å", "Cl3": "1 Cr at 2.36 Å, 1 Ca at 2.75 Å and 1 Na at 2.83 Å"}, "lowest_mixture_of_other_formulas": [{"formula": "CaCl2", "space_group": "Pbca", "share_of_atoms": 0.5, "formation_energy_eV_per_atom": -2.734, "structure_is_by_analogy": true}, {"formula": "CrCl3", "space_group": "R-3", "share_of_atoms": 0.333, "formation_energy_eV_per_atom": -1.428, "structure_is_from": "the Materials Project"}, {"formula": "NaCl", "space_group": "Fm-3m", "share_of_atoms": 0.167, "formation_energy_eV_per_atom": -2.091, "structure_is_from": "the Materials Project"}], "energy_above_that_mixture_meV_per_atom": 54}, "notes_on_the_results": {"notes": ["The lowest orders that were compared lie within 1 meV per magnetic atom of each other, so in this method the crystal would order only below about 10 K, if at all, unless other pairs of spins couple more strongly.", "Through its 6 Cl, Na shares edges with 2 Cr, and corners with 8 Ca. Through its 6 Cl, Ca shares edges with 2 Ca, and corners with 4 Na and 4 Cr. Through its 6 Cl, Cr shares edges with 2 Na, and corners with 8 Ca.", "The CaCl₂ in the mixture lies 10 meV per atom below a measured form, which is in space group Pnnm (COD 1011280).", "Occupations of the d shells' natural orbitals, out of 1 for each spin, with U = 1 eV on Cr: Cr, majority 0.98 × 3, 0.37, 0.34 and minority 0.26, 0.23, 0.08 × 3."]}, "run_times": {"relaxation_and_ground_state": ["The learned potential PET-OMat, first guess at the structure, which DFT may not use (12 atoms): 12 s on 4 vCPUs (Intel Xeon).", "r²SCAN+U+rVV10 single point, 5 runs (12 atoms): from 19 s (36 k-points, spin-polarised, light settings) to 34 s (32 k-points, spin-polarised, light settings) on 4 vCPUs (Intel Xeon), summing to 2.1 min.", "r²SCAN+U+rVV10 single point, 9 runs (spin-polarised): from 9 s (24 atoms, 18 k-points, light settings) to 58 s (24 atoms, 72 k-points) on 16 vCPUs (Intel Xeon), summing to 2.7 min.", "r²SCAN+U+rVV10 relaxation (12 atoms, 36 k-points, spin-polarised, 6 steps): 23 s on 16 vCPUs (Intel Xeon).", "r²SCAN+U+rVV10 single point with band energies, 2 runs (24 atoms, 72 k-points, spin-polarised): 39 s (bands at 50 k-points) and 1.7 min (bands at 89 k-points) on 16 vCPUs (Intel Xeon).", "Together these used 97 vCPU-minutes."]}}